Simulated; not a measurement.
{"film": "amorphous Ga₂O₃", "defect": "an oxygen vacancy", "method": "Plane-wave PAW DFT in VASP 6.6.1, with the potentials In_d, Ga_d_GW, Zn, O and H, at 450 eV, in a periodic amorphous cell of about 72 metal atoms, made self-consistent at the one k-point (¼, ¼, ¼). Each run begins with a rough one in PBEsol, which in a charged cell gives a BRMIX warning, as it starts from neutral atoms. Every run is a single point at a structure that r²SCAN relaxed in our DFT code, in a cell that a learned potential had quenched. A defect's structure is a minimum from a search about one site. It needn't be the lowest there, nor its charge the stable one. The cell has one defect for about 100 O, and a uniform background cancels any charge. Its O are matched to the perfect film's by the least movement, which also names any vacant site, and a distance from the defect is from the nearest of that site and its H. r²SCAN and LAK are meta-GGAs, and HSE06 is a screened hybrid. A shift is a core electron's binding energy, as XPS sees it, less its element's mean in the perfect cell. An initial-state shift has no hole, and is that of the depth of r²SCAN's 1s level, for the metals too. A shift with the hole comes from the cost in total energy of taking an electron from one atom's O 1s, In 3d, Ga 2p or Zn 2p shell and out of the cell, while the valence electrons relax, without spin, and the atoms and the other core electrons are held. That cost less the 1s level's depth is set against its mean over eight O, or two atoms of that metal, drawn at random from the perfect cell, and the difference is added to the initial-state shift. A defect's cell is aligned with the perfect one on the levels of the half of the atoms that lie furthest from the defect. The atoms described are any hydroxyl's O, the nearest metal to any H on metal and, where electrons are trapped, the nearby metal or pair of metals whose spheres gain most s electrons in r²SCAN. Beside an H, those must also match the metals that hold the electrons in our DFT code. If that leaves no O or no metal, the most changed one is added, which is that within 4 Å whose 1s level the defect moves most, up or down. In, Ga and Zn count as bonded to O within 2.65, 2.35 and 2.5 Å, and to H within 2.45, 2.2 and 2.25, and H to O within 1.3.", "film's_making": "The film is modelled by 8 cubic, periodic and stoichiometric cells of 180 atoms, with no surface and no hydrogen of their own. A learned potential cooled each from a melt, at 10 K/ps from 1,900 to 700 K, at no pressure. r²SCAN relaxed the cells to zero pressure, though a cube keeps a shear stress of about 1 GPa, and aged them: it put a vacancy (neutral, and +2) or a proton at each O, or a hydride beside each metal atom, relaxed, undid that and relaxed again, and kept any form that was over 0.04 eV lower with no O–O or metal–metal bond. A wider search can still find lower ones. A sputtered or ALD film isn't made so, and its structure may differ.", "known_errors": "An initial-state shift can have the wrong sign beside a defect: in our first 450 or so defects, r²SCAN's hole added 0.4 to 1.0 eV at a hydroxyl, and took 0.3 to 1.0 eV from a metal with trapped electrons, 0.2 ± 0.1 from a hydride's metal and 0.1 ± 0.2 from an O beside a vacancy. Beside a charged defect that was alone, with no free carriers, the shifts would be roughly 0.2 eV higher for each positive charge and lower for each negative one, which can be 100% of them, and that isn't added. The few drawn atoms leave the zero of the shifts with a hole unsure by about 0.04 eV, or 8% of a shift of 0.5 eV. In five defects' cells, a cutoff of 600 eV or four k-points moved r²SCAN's shifts by at most 0.01 eV, or 2% of their mean size. Between gases, such shifts were within about 5% of those of PySCF with all electrons, though each metal had only two or three gases. No larger cell was tried, and no second code has repeated a film.", "lab_check": "Against hydroxyls' measured O 1s shifts in eight crystalline hydroxides and oxyhydroxides, r²SCAN's were 14% (0.16 eV) off on average, mostly too small, which passes our bar of 25%. LAK's and HSE06's were 12% off. In amorphous InGaZnO₄, ZnGa₂O₄ and ZnAl₂O₄, seven separations of O 1s from a metal's line, less the same in that metal's own oxide, were 92% (0.23 eV) off in r²SCAN, which misses that bar, though the sources themselves scatter by 0.1 to 0.3 eV. The shifts of metal–metal bonds in GaSe and InSe had the right sign and were 33% too small, but are too few for a test. No shift at a vacancy or a hydride was checked.", "series": "XPS shifts: oxygen vacancies in amorphous Ga₂O₃", "cell": {"name": "cell 2, site 114", "atoms_with_no_defect": "Ga72 O108", "side_Å": 12.88, "film's_density_g/cm³": 5.26}, "charge": "+2", "metals_about_the_vacant_site_in_the_perfect_film": "Ga4", "atoms_within_4_Å_of_the_defect_or_described_below,_by_their_numbers_in_this_cell,_xyz_in_Å": "the vacant site: 0.00 0.00 0.00; O 141: -0.49 -1.78 -0.51; Ga 34: 1.33 -1.58 -0.59; Ga 69: -2.03 -0.76 -0.14; O 112: 0.94 -0.17 -2.02; Ga 15: 0.65 1.61 -1.47; O 120: 0.83 2.13 0.34; Ga 30: 1.66 0.90 1.41; O 122: 2.45 -0.44 0.33; O 125: -2.40 0.65 1.03; O 135: 0.79 -0.20 2.60; O 76: -0.91 2.37 -1.74; O 136: -2.84 -0.05 -1.62; O 110: 1.29 -2.85 0.99; Ga 31: -0.69 -3.15 0.85; O 116: -2.44 -2.18 0.93; Ga 50: -1.80 1.45 2.69; Ga 56: 0.08 -1.03 -3.44; Ga 63: -2.43 1.71 -2.38; Ga 43: 1.33 -1.97 3.00; O 108: -1.61 3.07 1.61; O 165: 2.46 -2.47 -1.78", "atoms": [{"line": "O 1s of atom 120", "is": "the most changed O within 4 Å", "neighbours_(and_how_many_O_each_metal_has)": "Ga at 1.82 Å (4 O), Ga at 1.89 Å (4 O), Ga at 2.11 Å (5 O)", "from_the_defect_Å": 2.31, "in_the_perfect_film": "Ga at 1.87 Å (5 O), Ga at 1.96 Å (5 O), Ga at 1.97 Å (5 O)", "moved_from_there_Å": 0.27, "initial-state_shift_in_r²SCAN_eV": 0.58, "of_which_the_change_from_the_perfect_film_eV": 0.73, "shift_with_the_hole_eV": {"r²SCAN": 0.49, "LAK": 0.51, "HSE06": 0.49}}, {"line": "Ga 2p of atom 69", "is": "the most changed metal within 4 Å", "neighbours": "O at 1.83, 1.83, 1.87 and 1.88 Å; nearest metal Ga at 2.91 Å", "from_the_defect_Å": 2.17, "in_the_perfect_film": "O at 1.83, 1.84, 1.84 and 1.85 Å; nearest metal Ga at 3.05 Å", "moved_from_there_Å": 0.46, "initial-state_shift_in_r²SCAN_eV": 0.47, "of_which_the_change_from_the_perfect_film_eV": 0.44, "shift_with_the_hole_eV": {"r²SCAN": 0.44, "LAK": 0.43, "HSE06": 0.49}}], "other_atoms_within_4_Å": {"columns": "the atom (and its neighbours), its distance from the defect in Å, its initial-state shift in r²SCAN, and the change in that from the perfect film, in eV", "rows": ["O 141 (Ga3) 1.92 0.57 0.59", "Ga 34 (5 O, was 6 O) 2.15 0.37 0.34", "O 112 (Ga3) 2.24 0.77 0.47", "Ga 15 (4 O, was 5 O) 2.27 0.13 0.23", "Ga 30 (4 O, was 5 O) 2.36 0.41 0.35", "O 122 (Ga3) 2.51 0.66 0.66", "O 125 (Ga3) 2.69 0.40 0.34", "O 135 (Ga3) 2.72 0.37 0.33", "O 76 (Ga2) 3.08 -0.83 0.25", "O 136 (Ga3) 3.27 0.61 0.20", "O 110 (Ga4) 3.28 0.37 0.06", "Ga 31 (5 O) 3.34 0.44 0.21", "O 116 (Ga3) 3.40 0.07 -0.24", "Ga 50 (5 O) 3.55 0.27 0.17", "Ga 56 (4 O) 3.59 0.39 0.20", "Ga 63 (4 O) 3.80 -0.20 0.07", "Ga 43 (6 O) 3.83 0.57 0.26", "O 108 (Ga3) 3.83 -0.27 0.10", "O 165 (Ga3) 3.91 1.00 0.48"]}, "initial-state_shifts_in_r²SCAN_of_the_cell's_107_O": {"mean_change_from_the_perfect_film_of_the_12_within_4_Å_eV": 0.33, "greatest_eV": {"here": 1.03, "at_the_same_sites_in_the_perfect_film": 0.86}, "number_over_+0.8_eV": {"here": 7, "at_the_same_sites_in_the_perfect_film": 2}}, "rough_addition_to_the_shifts_beside_the_defect_if_it_were_alone,_with_no_background_or_free_carriers,_as_a_point_charge_in_the_film's_calculated_static_permittivity_eV": 0.47, "mean_seconds_for_one_hole_on_16_vCPUs,_with_the_last_two_starting_from_r²SCAN's_orbitals": {"the start in PBEsol": 304, "r²SCAN": 386, "LAK": 430, "HSE06": 2880}, "run_times": ["r²SCAN ground state, with core levels and field gradients, in VASP, 2 runs (179 to 180 atoms): 594 to 806 s each on 16 vCPUs (AMD EPYC).", "single points with a core hole in r²SCAN, then LAK, then HSE06, in VASP, 2 runs (179 atoms): 4,000 to 4,005 s each on 16 vCPUs (AMD EPYC).", "LAK ground state, with core levels and field gradients, in VASP (179 atoms): 1,343 s on 16 vCPUs (Intel Xeon).", "HSE06 ground state, with core levels and field gradients, in VASP (179 atoms): 2,515 s on 16 vCPUs (Intel Xeon)."]}